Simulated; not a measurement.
{"formula": "CaFeAuP", "space_group": "P4/nmm", "property": "Bader charges", "method": {"name": "r²SCAN, with Bader's analysis of the density", "program": "our DFT code", "known_error": "In our tests on over 100 crystals, our DFT code's and VASP's mean charges of an element differed by 0.01 e in the median, and by about 0.3 e at most, in perchlorates, where our DFT code's match a calculation with all the electrons."}, "notes": ["A Bader charge is not an oxidation state: in a salt it's usually smaller, and in an alloy it also counts how the atoms share the space.", "Our own script averages the atoms' charges, and gives any maximum of the density on a bond between two like atoms of a non-metal or metalloid to those atoms.", "Electrons between the atoms, as in an electride, count as an atom's unless the density has a maximum there.", "The values leave out spin–orbit coupling.", "The remaining notes are on the crystal's structure and ground state.", "r²SCAN puts the magnetic metals Cr, Fe and Co too low in energy beside many of their compounds, so one that has been made can seem unstable, most of all where that element is among its competing phases.", "In square sheets of Fe in tetrahedra, r²SCAN gives moments that are too large, and often a gap. Real crystals with such sheets are mostly metals, with smaller moments or, as in FeSe and LiFeAs, no magnetic order.", "r²SCAN can give a metal moments that are too large, or that the real one lacks, and can choose the wrong order."], "caution": "The crystal's structure or ground state is in some doubt; see the notes after the results.", "structure": {"origin_choice": 2, "cell": {"a": 3.832, "c": 10.195}, "sites": [["Ca", "2c", 0.25, 0.25, 0.259], ["Fe", "2a", 0.75, 0.25, 0], ["Au", "2b", 0.75, 0.25, 0.5], ["P", "2c", 0.25, 0.25, 0.8737]], "relaxed_in": "r²SCAN", "starting_structure": "a calculated one from the Alexandria database"}, "values": {"mean_charges_e": {"Ca": 1.44, "Fe": 0.43, "Au": -0.55, "P": -1.32}, "mean_basin_volumes_Å3": {"Ca": 13.5, "Fe": 11.9, "Au": 25.3, "P": 24.2}}, "ground_state": {"method": "r²SCAN", "program": "our DFT code", "energy_above_hull_meV_per_atom": 28, "magnetic_order": "antiferromagnetic"}, "notes_on_the_results": {"notes": ["The remaining notes are on the crystal's structure and ground state.", "In its magnetic order, a distortion strains the crystal by up to 0.7%, which is averaged out in the structure that is given."]}, "run_times": {"this_property": ["Our DFT code, r²SCAN single point with Bader charges (16 atoms, 294 k-points, spin-polarised): 47 s on 16 vCPUs (AMD EPYC)."]}}